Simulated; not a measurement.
{"formula": "YVO4", "space_group": "I4_1/amd", "property": "relaxed structure and ground state", "method": {"name": "rVV10", "program": "VASP 6.6.1", "in_general": "The crystal is relaxed with density functional theory in VASP, a plane-wave PAW code, using rVV10, a nonlocal van der Waals functional, with spin. DFT starts from a learned potential's guess (PET-MAD or PET-OMat) where that lies near the starting structure, and from the starting structure too where the guess goes far. A few collinear magnetic orders are tried wherever a moment survives, and the relaxation keeps the starting symmetry unless such an order lowers it. All this is at 0 K, for perfectly ordered crystals, without zero-point energy, spin–orbit coupling or a Hubbard U. VASP gives the energies, forces and stresses, and our own optimiser moves the atoms and the cell, with the stress corrected for the finite cutoff."}, "structure": {"origin_choice": 2, "cell": {"a": 7.18, "c": 6.354}, "sites": [["Y", "4a", 0, 0.75, 0.125], ["V", "4b", 0, 0.25, 0.375], ["O", "16h", 0, 0.0648, 0.2012]], "relaxed_in": "rVV10", "starting_structure": "a measured one from the Crystallography Open Database", "before_relaxation": {"space_group": "I4_1/amd", "origin_choice": 2, "cell": {"a": 7.118, "c": 6.289}, "sites": [["Y", "4a", 0, 0.75, 0.125], ["V", "4b", 0, 0.25, 0.375], ["O", "16h", 0, 0.0658, 0.2008]]}}, "values": {"volume_Å3_per_atom": 13.65, "density_g_per_cm3": 4.13, "formation_energy_eV_per_atom": -3.234, "band_gap_eV": 2.79, "least_direct_gap_eV": 2.79, "magnetic_order": "none"}, "measured": ["Measured at an unlisted temperature: a = 7.118 Å and c = 6.289 Å (Chakoumakos et al., Journal of Solid State Chemistry, 1994; COD 9009764). The relaxed volume is 2.8% larger. In the measured cell, the relaxed fractional coordinates put every atom within 0.01 Å of its measured place."], "notes_on_the_results": {"notes": ["Relaxed YVO₄: space group I4_1/amd, 12 atoms in the primitive cell, 13.65 Å³ per atom, 4.13 g/cm³", "Neighbours: Y has 8 O (4 at 2.31 and 4 at 2.46 Å) [distorted YO₈ triangular dodecahedron]. V has 4 O at 1.73 Å [VO₄ tetrahedron, angles 101 to 114°]. O has 1 V at 1.73 Å and 2 Y at 2.31 and 2.46 Å. The shortest Y–V distance is 3.18 Å, Y–Y 3.93 Å and V–V 3.93 Å.", "Formation energy: −3.234 eV per atom, from hcp Y (space group P6_3/mmc), bcc V (space group Im-3m) and O₂ molecules.", "Magnetism: no moments survive from a start with parallel spins.", "Band gap (rVV10): 2.79 eV, direct, at Γ."]}, "run_times": {"this_calculation": ["VASP, rVV10 single point, 2 runs (12 atoms): 82 s (3×3×3 k-mesh, spin-polarised, light settings) and 2.3 min (5×5×5 k-mesh) on 16 vCPUs.", "The learned potential PET-OMat, finite-difference Hessian to precondition DFT's relaxation (12 atoms): 14 s on 4 vCPUs (Intel Xeon).", "VASP, rVV10 relaxation (12 atoms, 3×3×3 k-mesh, 3 steps): 1.7 min on 16 vCPUs (Intel Xeon).", "VASP, rVV10 single point with band energies (12 atoms, 4×4×4 k-mesh, bands at 79 k-points): 2.9 min on 16 vCPUs (Intel Xeon).", "Together these used 2.2 vCPU-hours."]}}